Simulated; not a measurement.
{"formula": "InGeTe", "space_group": "R-3m", "property": "plasma frequency and Fermi velocity", "method": {"name": "r²SCAN+rVV10", "program": "The DFT code and BoltzTraP2 26.3.1", "known_error": "In our tests on 28 metals, its plasma frequencies missed the measured ones by 13% in the median and were mostly too high, most of all in the magnets Fe and FeSn, at 1.7 and 2.6 times the measured."}, "caution": "Some of these results are doubtful; see the notes after them.", "values": {"plasma_frequency_eV": null, "rms_fermi_velocity_1e5_m_per_s": null, "resistivity_times_mean_free_path_1e-16_ohm_m2": null}, "structure": {"cell": {"a": 4.185, "c": 36.903}, "sites": [["In", "6c", 0, 0, 0.2481], ["Ge", "6c", 0, 0, 0.1771], ["Te", "6c", 0, 0, 0.3794]], "relaxed_in": "r²SCAN+rVV10", "starting_structure": "a calculated one from the Alexandria database"}, "ground_state": {"method": "r²SCAN+rVV10", "program": "dft", "energy_above_hull_meV_per_atom": 38, "magnetic_order": "none"}, "notes_on_the_results": {"notes": ["BoltzTraP2 interpolated the bands from 14730 irreducible k-points. The sums over the Fermi surface are at 300 K, without spin–orbit coupling. The plasma frequency is Drude's, unscreened. All electrons are taken to have one mean free path λ, which isn't calculated. Correlations that make electrons heavier are left out. The figures below failed a check, so they are only a guide, and aren't given as values.", "The plasma frequency is 0.42 eV in the ab plane and 0.38 along c, with a root mean square of 0.41. The root-mean-square velocity is 3.79 × 10⁵ m/s.", "The resistivity times λ is 1300 × 10⁻¹⁶ Ω m² in the ab plane and 1300 along c, with a harmonic mean of 1300. A product of over 999 isn't given as a value, since it is only rough, and the k-mesh's noise can make it far too low.", "With under 0.02 states per eV and atom at the Fermi level the sums are unsure, since the k-meshes may miss or misjudge such small pockets of carriers.", "The remaining notes are on the crystal's structure and ground state.", "The ground state's bands, in r²SCAN+rVV10, touch or overlap only slightly, and that functional can close a real gap."]}, "run_times": {"this_property": ["r²SCAN+rVV10 single point with band energies (6 atoms, 128 k-points, bands at 49 k-points): 10 s on 4 vCPUs (AMD EPYC).", "r²SCAN+rVV10 single point with band energies, 18 runs (6 atoms, 128 k-points): from 5 s (bands at 130 k-points) to 47 s (bands at 2,946 k-points) on 16 vCPUs (AMD EPYC), summing to 6.3 min.", "BoltzTraP2, band interpolation and Boltzmann transport, 5 runs (6 atoms, 2 bands): from 3 s (130 irreducible k-points) to 41 s (2,475 irreducible k-points) on 4 vCPUs (AMD EPYC), summing to 59 s.", "BoltzTraP2, band interpolation and Boltzmann transport, 2 runs (6 atoms, 2 bands): 2.8 min (6,860 irreducible k-points) and 22 min (14,730 irreducible k-points) on 32 vCPUs (Intel Xeon).", "Together these used 15 vCPU-hours."]}}